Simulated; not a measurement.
{"formula": "AgCuF3", "space_group": "C2/c", "property": "refractive index and optical absorption", "method": {"name": "r²SCAN by independent particles, moved to HSE06's gap, without excitons, local fields, phonons or spin–orbit coupling", "program": "dft", "known_error": "We have no test on magnets, and in our tests on 54 other crystals with direct gaps over 1.2 eV, it missed the refractive index measured below the gap by 3% on average."}, "notes": ["The onsets share the error of HSE06's gap. In our tests on 44 magnetic insulators of 3d metals, HSE06 missed the measured gap, mostly an edge of absorption, by 0.7 eV on average, and was usually too wide.", "The remaining notes are on the crystal's structure and ground state.", "r²SCAN can choose the wrong magnetic order, or give one to a crystal that really has none."], "caution": "Some of these results are doubtful; see the notes after them.", "values": {"refractive_index_at_long_wavelengths": 1.78, "electronic_permittivity": 3.15, "refractive_index_at_589_nm": 1.84, "refractive_index_at_589_nm_by_polarisation": {"along b": 1.82, "at 16° from a": 1.82, "at 19° from c": 1.87}, "birefringence_at_long_wavelengths": 0.041, "birefringence_at_589_nm": 0.045, "abbe_number": 15, "onset_of_direct_absorption_at_1_per_μm_eV": 3.86, "onset_above_band_gap_eV": 0.0, "onset_of_direct_absorption_at_10_per_μm_eV": 3.87, "direct_absorption_at_589_nm_per_μm": 0, "efficiency_of_an_ideal_solar_cell_0.5_μm_thick_by_direct_absorption_percent": 0.1}, "structure": {"cell": {"a": 9.457, "b": 5.813, "c": 5.581, "beta": 125.6}, "sites": [["Ag", "4e", 0, 0.2423, 0.25], ["Cu", "4c", 0.25, 0.25, 0], ["F", "4e", 0, 0.8016, 0.25], ["F", "8f", 0.2303, 0.4208, 0.694]], "relaxed_in": "r²SCAN", "starting_structure": "a calculated one from the Materials Project"}, "ground_state": {"method": "r²SCAN", "program": "dft", "energy_above_hull_meV_per_atom": 0, "magnetic_order": "antiferromagnetic", "kind_of_order_is_decided_in_this_method": false}, "notes_on_the_results": {"notes": ["Every transition is moved up by 2.46 eV, which makes the least direct gap 3.86 eV, as in HSE06. That is also its band gap.", "The transition across r²SCAN's least direct gap is weak: its Kane energy 2|p|²/m is 0.08 eV, as a mean over polarisations. No transition at that point up to 3.0 eV higher has a mean Kane energy of 1 eV. But absorption is strong just above that gap, so the transition across the least direct gap doesn't describe the edge.", "Some polarisation reaches 1 per μm at 3.86 eV, and at 3.97 eV all of them do, a spread of 0.11 eV. The first polarisation lies along c and the last perpendicular to the bc plane, 88° apart.", "Up to 11 eV, the mean ε₂, smoothed, has 5 peaks, of which the lowest in energy and the most prominent are 5.7 at 4.0 eV, 2.1 at 4.7 eV, 1.1 at 5.6 eV and 1.6 at 8.9 eV.", "The shift exceeds the gap that it corrects, so the strength of the absorption near the edge is uncertain. Where that absorption is strong, the index is uncertain too, even at long wavelengths. In a magnet one shift for all transitions is crude, and those within an ion's own shell, which colour many such crystals, are missing.", "The remaining notes are on the crystal's structure and ground state.", "The crystal's relaxation began in space group R-3c with 10 atoms in the primitive cell, and didn't keep that symmetry.", "The magnetic order is undecided, since the states that were compared may fill their orbitals differently.", "Against the structure on which the magnetic orders were first compared, the lowest one's relaxation strains the crystal by up to 4.0% and shifts atoms by up to 0.28 Å.", "Without a U, the gap in r²SCAN of a compound with moments on an open d shell can be several times too narrow."]}, "run_times": {"this_property": ["HSE06 single point with band energies (20 atoms, 36 k-points, bands at 11 k-points, spin-polarised): 1.8 min on 16 vCPUs (AMD EPYC).", "r²SCAN single point with independent-particle optics, 2 runs (20 atoms, 392 k-points, spin-polarised): 2.5 min (1 k-point for the optics, 26 empty bands) and 35 min (56 empty bands) on 16 vCPUs (AMD EPYC).", "Together these used 10 vCPU-hours."]}}